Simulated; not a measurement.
{"formula": "Li4GeRuO6", "space_group": "C2", "property": "electric field gradients and quadrupole couplings", "method": {"name": "r²SCAN", "program": "dft", "known_error": "In our tests on 74 crystals, none a known magnet or with a U, 83 quadrupole couplings lay typically 10% from the measured ones, but small ones can be far off, and in four salts with nearly degenerate d orbitals Fe's Mössbauer splittings were mostly 1.6 to 3 times too large."}, "notes": ["The gradients are for atoms at rest. Vzz is the tensor's principal value of largest size. A coupling is the size of eQVzz/h, for the isotope's tabulated quadrupole moment Q (Stone, IAEA, INDC(NDS)-0833, 2021). A site's number counts its element's sites in the structure's order.", "The gradients are those of the magnetic state, whose order, uneven filling of the orbitals or slight distortion can give a site a gradient or an asymmetry that the structure's symmetry forbids. Where it makes a site's atoms differ, the largest is given. An NQR line leaves out the hyperfine field of that order, which would split it.", "The remaining notes are on the crystal's structure and ground state.", "r²SCAN can choose the wrong magnetic order, or give one to a crystal that really has none."], "caution": "Some of these results are doubtful; see the notes after them.", "structure": {"cell": {"a": 5.071, "b": 8.764, "c": 5.059, "beta": 109.91}, "sites": [["Li", "2a", 0, 0, 0], ["Li", "2a", 0, 0.3255, 0], ["Li", "2a", 0, 0.6625, 0], ["Li", "2b", 0, 0.1628, 0.5], ["Ge", "2b", 0, 0.4955, 0.5], ["Ru", "2b", 0, 0.8297, 0.5], ["O", "4c", 0.2191, 0.6553, 0.7291], ["O", "4c", 0.2344, 0.4876, 0.276], ["O", "4c", 0.2447, 0.3447, 0.727]], "relaxed_in": "r²SCAN", "starting_structure": "a calculated one from the Open Quantum Materials Database"}, "values": {"sites": {"Li1": {"Vzz_1e21_V_per_m2": 0.118, "asymmetry": 0.01, "Vzz_axis": "towards a neighbouring O", "isotope": "7Li", "quadrupole_coupling_size_MHz": 0.114, "highest_NQR_line_MHz": 0.057}, "Li2": {"Vzz_1e21_V_per_m2": -0.045, "asymmetry": 0.79, "Vzz_axis": "along b", "isotope": "7Li", "quadrupole_coupling_size_MHz": 0.044, "highest_NQR_line_MHz": 0.024}, "Li3": {"Vzz_1e21_V_per_m2": -0.135, "asymmetry": 0.32, "Vzz_axis": "towards a neighbouring O", "isotope": "7Li", "quadrupole_coupling_size_MHz": 0.131, "highest_NQR_line_MHz": 0.066}, "Li4": {"Vzz_1e21_V_per_m2": 0.012, "asymmetry": 0.42, "Vzz_axis": "at 85° to its shortest bond (to O)", "isotope": "7Li", "quadrupole_coupling_size_MHz": 0.012, "highest_NQR_line_MHz": 0.006}, "Ge": {"Vzz_1e21_V_per_m2": 0.99, "asymmetry": 0.8, "isotope": "73Ge", "quadrupole_coupling_size_MHz": 4.69, "highest_NQR_line_MHz": 0.739}, "Ru": {"Vzz_1e21_V_per_m2": -19.5, "asymmetry": 0.05, "isotope": "101Ru", "quadrupole_coupling_size_MHz": 216, "highest_NQR_line_MHz": 64.9}, "O1": {"Vzz_1e21_V_per_m2": -6.58, "asymmetry": 0.51, "isotope": "17O", "quadrupole_coupling_size_MHz": 4.07, "highest_NQR_line_MHz": 1.17}, "O2": {"Vzz_1e21_V_per_m2": -6.6, "asymmetry": 0.62, "isotope": "17O", "quadrupole_coupling_size_MHz": 4.09, "highest_NQR_line_MHz": 1.15}, "O3": {"Vzz_1e21_V_per_m2": -6.62, "asymmetry": 0.58, "isotope": "17O", "quadrupole_coupling_size_MHz": 4.09, "highest_NQR_line_MHz": 1.16}}}, "ground_state": {"method": "r²SCAN", "program": "dft", "energy_above_hull_meV_per_atom": 12, "magnetic_order": "ferromagnetic", "kind_of_order_is_decided_in_this_method": false}, "notes_on_the_results": {"notes": ["Where the asymmetry is near 1, Vzz's sign and axis say little.", "The remaining notes are on the crystal's structure and ground state.", "The magnetic order is undecided, since the lowest states are too close to rank with confidence.", "The gap depends on the order: in r²SCAN and on the same k-points, another state, with opposed spins and no net moment, has a gap that is 0.10 eV wider.", "Without a U, the gap in r²SCAN of a compound with moments on an open d shell can be several times too narrow.", "The ground state leaves out spin–orbit coupling, which is strong on Ru, and can change or remove the moments, and with them the order and any gap."]}, "run_times": {"this_property": ["r²SCAN single point with electric field gradients (12 atoms, 450 k-points, spin-polarised): 32 s on 16 vCPUs (Intel Xeon)."]}}